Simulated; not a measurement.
{"formula": "MnHfF6", "space_group": "R-3", "property": "lattice thermal conductivity", "of": {"temperature_K": 600}, "method": {"name": "the phonons' Boltzmann equation with three-phonon, four-phonon and isotope scattering but none by spins, and wave-like tunnelling between branches, on forces from r²SCAN+U", "program": "The DFT code, phono3py 4.13 and FourPhonon 1.3, with our own scripts for the force constants", "known_error": "In our tests near 300 K, some in PBEsol, crystals that were too anharmonic for this method or had imaginary modes came out at 0.3 to 4 times the measured value."}, "notes": ["The crystal is taken as perfectly ordered, and any mixing of its elements on one kind of site, as in a solid solution, would usually lower the conductivity, and greatly if their masses differ widely.", "The forces are those of the antiferromagnetic state that was calculated, at 0 K. Heat that the spins carry is left out, and so is their scattering of phonons. That scattering would lower the lattice's part, above all where the spins are disordered. In our test at 300 K, MnF₂, MnO and MnTe, and NiO and Fe₂O₃ with a U, came out at 0.7 to 1.4 times their measured conductivities, but Cr₂O₃ at 3.4 times.", "Wavevectors q are in the reciprocal axes of the conventional cell.", "The values leave out spin–orbit coupling.", "The remaining notes are on the crystal's structure and ground state.", "In our tests on five chlorides and bromides, the gap in r²SCAN with a U was up to 1.5 eV too narrow. We have tested no fluoride, whose gap may be several eV too narrow.", "r²SCAN+U can choose the wrong magnetic order, or give one to a crystal that really has none."], "caution": "Some of these results are doubtful; see the notes after them.", "structure": {"cell": {"a": 5.602, "c": 14.299}, "sites": [["Mn", "3a", 0, 0, 0], ["Hf", "3b", 0, 0, 0.5], ["F", "18f", 0.0091, 0.4255, 0.2476]], "relaxed_in": "r²SCAN+U (U = 1.7 eV on Mn)", "starting_structure": "a guess, made by putting other elements into a structure that a learned potential had relaxed, and scaling its cell"}, "values": {"conductivity_W_per_m_K": null}, "ground_state": {"method": "r²SCAN+U", "program": "dft", "energy_above_hull_meV_per_atom": 0, "magnetic_order": "antiferromagnetic"}, "notes_on_the_results": {"notes": ["The conductivity isn't settled, since at 600 K the calculated widths of its phonons are on average 17.2% of their frequencies, counting none as over 100%, and we trust this perturbation theory only up to 8%. Without four-phonon scattering, whose calculated rates are unsure once they are so high, the mean width would be 9.2%. The fitted force constants give no imaginary phonon.", "The solution itself came to 1.04 W/(m K), as a mean over directions. That and the figures below may be far off, and count as no values. In our tests, crystals that were too anharmonic mostly came out at 0.4 to 0.9 times their measured conductivities, but CuI at 4 times. The force constants were fitted to the forces in 84 randomly displaced supercells, with Born charges found by perturbation theory with PBEsol+U, on the crystal as relaxed in that, with a U of 3.9 eV on Mn.", "By direction, the solution came to 1.01 W/(m K) in the plane of a and b, and 1.10 along c.", "The heat capacity is 2.45 MJ/(m³ K). In displacements as large as classical thermal motion's, the cubic forces are 29% of the harmonic ones. The strongest bonds set that figure, which says little of a loosely held atom. Over all the modes, most of which carry little heat, the phonons' widths are on average 17.2% of their frequencies, and would be 9.2% without four-phonon scattering. Four-phonon collisions make 49% of the scattering of those that carry the heat.", "Half of the heat is carried by phonons below 57 cm⁻¹, and nine tenths below 229, in a spectrum that reaches 639 and whose widest gap runs from 303 to 461. Half is carried by free paths of over 1.5 nm, in modes that hold 4.8% of the heat capacity. Half is carried by phonons that are faster than 2.1 km/s, and half by those that live longer than 0.64 ps. These medians follow whichever modes still carry the heat, so more scattering can raise them.", "By frequency, in steps of 50 cm⁻¹ from zero, the shares of the heat are 41, 30, 7, 8, 8 and 3%, with 4% above 300. By branch, counted from the lowest at each wavevector, the first 6 carry 31, 22, 15, 2, 2 and 2%, and the other 18 together 26%.", "These are the 8 modes with the largest shares of the heat on this mesh of 1,089 wavevectors, each with its number of equivalent wavevectors, its frequency, speed and lifetime, and their joint share: branch 3 at q = (1/11, 0, 0), ×6, 18 cm⁻¹, 3.3 km/s, 2.9 ps, 1.8%; branch 1 at q = (1/11, 0, 0), ×6, 11 cm⁻¹, 2.3 km/s, 5.0 ps, 1.5%; branch 2 at q = (0, 1/11, 1/3), ×6, 18 cm⁻¹, 2.4 km/s, 4.1 ps, 1.4%; branch 2 at q = (1/11, 0, 0), ×6, 14 cm⁻¹, 2.6 km/s, 3.7 ps, 1.4%; branch 1 at q = (0, 1/11, 1/3), ×6, 16 cm⁻¹, 1.9 km/s, 6.1 ps, 1.3%; branch 3 at q = (0, 0, 1/3), ×2, 24 cm⁻¹, 3.1 km/s, 3.6 ps, 0.9%; branch 3 at q = (1/11, 0, 1/3), ×6, 30 cm⁻¹, 3.0 km/s, 1.6 ps, 0.9%; branch 1 at q = (1/11, 0, 2/3), ×6, 31 cm⁻¹, 2.8 km/s, 2.2 ps, 0.7%. The modes nearest Γ also stand for the longer waves that the mesh misses, so their shares, and those of the lowest frequencies, depend on the mesh. The four-phonon rates are sampled at random, so the lifetime and share of a mode that is scattered mostly that way can be far off.", "It would be 57% higher without four-phonon scattering, the same with one isotope of each element, and 1% lower by relaxation times, which treat every collision as resisting the flow. Tunnelling between modes gives 52% of it, or 0.54 W/(m K), which is left out of the shares of the heat above. Our own correction for the longest sound waves, which phono3py's mesh samples poorly, gives 2% of the conductivity. In grains of 100 nm, whose walls scatter every phonon, it is 1.02 W/(m K), or 98% as much. That includes 0.54 W/(m K) of tunnelling, which was calculated again with the walls' scattering added to the modes' widths. Of the heat in those grains, tunnelling aside, half is carried below 57 cm⁻¹ and nine tenths below 230, and the lowest three branches carry 67%. With tunnelling, the conductivity within such a grain is 1.00 W/(m K) along a, 1.00 along b and 1.08 along c. Tunnelling isn't calculated again for the mean values without four-phonon scattering and with one isotope of each element, but is held at 0.54 W/(m K).", "By the fitted force constants, the lowest optical mode at Γ is 64 cm⁻¹, with 100% of its kinetic energy on F; and the lowest mode of the waves that double the cell, at q = (0, 1/2, 1), is 37 cm⁻¹, with 56% of its kinetic energy on Hf, 28% on F and 17% on Mn. Under 40 cm⁻¹ the fit can be off by tens of cm⁻¹, and can hide a weak instability. A mode can be low because its atoms are heavy, so these shares needn't show which atom is held most loosely.", "At 600 K its phonons are strongly damped. Heat then also shifts their frequencies, which is left out, and can change the value by a third or more.", "A separate calculation of its harmonic spectrum, by frozen waves, found no imaginary mode at its own wavevectors."]}, "run_times": {"this_property": ["Drawing of randomly displaced supercells: 2 s on 4 vCPUs (AMD EPYC).", "r²SCAN+U single point, 88 runs (spin-polarised): from 13 s (48 atoms, 6 k-points) to 60 s (80 atoms, 2×2×2 k-mesh) on 16 vCPUs, summing to 44 min.", "PBEsol+U single point (16 atoms, 32 k-points, spin-polarised): 11 s on 4 vCPUs (AMD EPYC).", "PBEsol+U relaxation, 2 runs (16 atoms, 32 k-points, spin-polarised): 13 s (2 steps) and 35 s (12 steps) on 4 vCPUs (AMD EPYC).", "PBEsol+U relaxation (16 atoms, 196 k-points, spin-polarised, 2 steps): 12 s on 16 vCPUs (AMD EPYC).", "PBEsol+U single point with band energies, 2 runs (16 atoms, 196 k-points, spin-polarised): 13 s (bands at 26 k-points) and 17 s (bands at 51 k-points) on 16 vCPUs (AMD EPYC).", "PBEsol+U DFPT permittivity and Born charges with their ground state (16 atoms, 32 k-points, spin-polarised): 83 s on 16 vCPUs (AMD EPYC).", "phono3py and FourPhonon, phonon Boltzmann transport with three-phonon scattering and randomly sampled four-phonon processes, after a fit of force constants to given forces (8 atoms, 1,089 three-phonon q-points): 3.2 min on 16 vCPUs (AMD EPYC).", "Together these used 13 vCPU-hours."]}}